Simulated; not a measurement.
{"formula": "ZnGaAlSe4", "space_group": "I-4", "property": "band gap under pressure", "method": {"name": "r²SCAN, from cells of slightly less and more volume with the shape and atoms relaxed, at 0 K", "program": "dft", "known_error": "In our tests of r²SCAN on nine mostly stiff crystals without moments, the gap's dE/d ln V was on average 1.0 eV from the measured one and its dE/dP 7 meV per GPa, though a soft crystal's error per GPa can be many times that."}, "notes": ["The remaining notes are on the crystal's structure and ground state.", "The gap in r²SCAN is typically 20 to 30% too narrow, by our tests."], "structure": {"cell": {"a": 5.566, "c": 10.94}, "sites": [["Zn", "2a", 0, 0, 0], ["Ga", "2c", 0, 0.5, 0.25], ["Al", "2b", 0, 0, 0.5], ["Se", "8g", 0.2362, 0.2539, 0.6309]], "relaxed_in": "r²SCAN", "starting_structure": "a calculated one from the Open Quantum Materials Database"}, "values": {"gap_slope_with_pressure_meV_per_GPa": 77.9, "gap_slope_with_log_volume_eV": -3.45, "least_direct_gap_slope_with_log_volume_eV": -3.45, "hydrostatic_bulk_modulus_GPa": 44.3}, "ground_state": {"method": "r²SCAN", "program": "dft", "energy_above_hull_meV_per_atom": 1, "band_gap_eV": 2.55, "magnetic_order": "none"}, "notes_on_the_results": {"notes": ["With 2% less and more volume (steps of 0.02 in ln V), and the shape and atoms relaxed, the pressure changes by +0.93 and −0.85 GPa, which is a bulk modulus of 44.3 GPa. Each 1% of volume changes a by 0.37% and c by 0.26%.", "The r²SCAN gap changes by +67 meV when squeezed and by −71 meV when stretched, so dE/d ln V is −3.45 eV and dE/dP is 77.9 meV per GPa.", "The gap stays direct, so the least direct gap has nearly the same slope."]}, "run_times": {"this_property": ["r²SCAN relaxation in a fixed cell, 5 runs (7 atoms, 245 k-points): from 7 s (1 step) to 14 s (4 steps) on 16 vCPUs (AMD EPYC), summing to 54 s.", "r²SCAN single point with band energies, 3 runs (7 atoms, 4×4×4 k-mesh): from 6 s (bands at 24 k-points) to 17 s (bands at 44 k-points) on 4 vCPUs (AMD EPYC), summing to 33 s.", "Together these used 17 vCPU-minutes."]}}